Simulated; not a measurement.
{"formula": "Hf5MnRh4", "space_group": "P4/mmm", "property": "magnetic ground state among collinear orders", "method": {"name": "r²SCAN", "program": "dft", "known_error": "On metals of V to Ni other than oxides and halides in our tests, it told rightly whether a magnet has a net moment or is an antiferromagnet in 82 of 96, made strong magnets' net moments 14% too large on average, and gave moments to 13 of 22 that have no magnetic order. Its competing phases and elements may have used any of our builds. Put on one zero, their energies agreed within 0.13 meV per atom in nine of ten, but about one magnetic run in fifty ended in another state."}, "notes": ["The values leave out spin–orbit coupling."], "values": {"magnetic_order": "none", "kind_of_order_is_decided_in_this_method": true, "net_moment_μB_per_formula_unit": 0.0}, "structure": {"cell": {"a": 3.271, "c": 15.781}, "sites": [["Hf", "1a", 0, 0, 0], ["Hf", "2g", 0, 0, 0.2015], ["Hf", "2g", 0, 0, 0.4048], ["Mn", "1d", 0.5, 0.5, 0.5], ["Rh", "2h", 0.5, 0.5, 0.1002], ["Rh", "2h", 0.5, 0.5, 0.2987]], "relaxed_in": "r²SCAN", "starting_structure": "a calculated one from the Alexandria database"}, "ground_state": {"method": "r²SCAN", "program": "dft", "energy_above_hull_meV_per_atom": 49}, "notes_on_the_results": {"notes": ["This is the lowest state found from 11 collinear starts. With the two compared states relaxed and with the full k-points, this state lies 111 meV per Mn below parallel spins."]}}